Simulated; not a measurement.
{"material": "amorphous HfAl₂O₅", "defect": "Co in place of Al", "method": "These results are calculated by density functional theory, in the hybrid HSE06 unless a key names another functional. The film is modelled by 6 periodic cells, with no surface, which were chosen from 8 for a low energy and a wide gap. First the learned potential PET-MAD-S 1.6 quenched them from the melt at about 70 K/ps, with springs to keep hot anions from pairing. r²SCAN then aged each by keeping whichever of over 100 local disturbances lowered it, and r²SCAN+rVV10 relaxed it to zero stress. Plain r²SCAN then relaxed its atoms once more. Each site is a random Al atom of a cell. The film only relaxes about the defect, and isn't melted or annealed with it, so an impurity that was there during growth may be bonded otherwise. Our plane-wave PAW DFT code relaxed each charge at fixed volume and spin, first in r²SCAN (500 eV) from distorted starts and from the neighbouring charges' structures, and then in HSE06 (450 eV) from the best of those, at the k-point (¼, ¼, ¼), with Γ too for the band edges. Spin–orbit coupling and zero-point motion are left out. Charged cells have Kumagai and Oba's correction, and vertical levels that of Gake et al., both in our own code, with the film's dielectric constants from perturbation theory in r²SCAN, at Γ in one to three of its cells.", "known_error": "In our tests, mostly on vacancies, H and main-group guests in oxides and nitrides, a site's thermodynamic level in HSE06 moved by 0.05 eV in VASP at the same structures (root mean square), by 0.2 in a cell four times as large, and by 0.2 with 60% more starts, which moved a mean of six sites by 0.1. Most hardly moved, and a few by 1 eV or more. Those starts moved HSE06's vertical levels by 0.4 eV, and formation energies in both HSE06 and r²SCAN by 0.2, apart from two sites in Si₃N₄. Where we compared them, HSE06's gaps of such cells lay from about 1.5 eV under measured ones (SiO₂ and AlN) to about 1 over (Nb₂O₅), so whether a level near an edge is in a real film's gap isn't settled.", "check_against_measurements": "In HSE06, eleven vertical levels in amorphous oxides were 0.9 eV from measured absorption, photoemission and detrapping energies (root mean square), which misses our bar of 0.6, though an absorption also has the attraction that these leave out. The error in a change was 1.2 eV, against 2.1 for predicting none. HSE06's thermodynamic levels in two silicate glasses failed against redox potentials in melts: under 80% of pairs were in order, and changes were worse than predicting none. A melt compensates each charge and these cells don't, and the errors follow the defect's charge, by about 1 eV for each unit.", "definitions": "A level is the Fermi level at which two relaxed charges are equal in energy, whatever barrier lies between them. A vertical level keeps the atoms of its first charge, and has no attraction between electron and hole. Each method's edges are its own highest filled and lowest empty levels of the same cell with nothing added. They can be tail states, and they and the film's own traps can lie on the miscoordinated atoms that a fast quench leaves. U is the level at which a charge gains an electron less that at which it loses one. It is given only at sites where every carrier is on or beside the defect, and the spin on the Co changes in both steps with no bond between anions made or broken, so its mean needn't be the difference of the mean levels. A carrier counts as spread if under about half of it lies in a sphere of 15 atoms' volume. So small a cell can't hold a shallow, hydrogen-like state. A state with no unpaired electron is spin-restricted. Each method has its own state of each charge, which is the lowest that it found, except that one with a spread carrier has to be 0.7 eV lower to count, and one with a carrier trapped elsewhere 0.5 eV. Charges that weren't tried can be lower, as the film itself can trap further carriers. A bond is any contact within 0.45 Å of the covalent radii's sum that no third atom bridges at over 80°. Formation energies have the Fermi level at the method's own valence edge, and exchange atoms with fcc Co and fcc Al. They leave out what the glass itself gained, where undoing the defect shows a gain. If the Co held all the change, its formal valence would be the charge plus 3. An atom's spin or share is that in its Voronoi cell.", "charges_tried": ["+1", "0", "−1", "−2"], "site": "1 of 6", "place_angstrom": [7.53, 7.32, 6.59], "bonds_of_the_Al_that_was_there_in_r2scan": "O at 1.76, O at 1.78, O at 1.79, O at 1.92, O at 1.94 Å", "the_host_cells_atoms_by_number_of_bonds_in_r2scan": {"Al": {"4": 7, "5": 19, "6": 2}, "Hf": {"5": 1, "6": 4, "7": 8, "8": 1}, "O": {"2": 2, "3": 48, "4": 20}}, "structure_before_relaxing_made_from_the_r2scan_host": {"lattice_angstrom": [[10.701, 0.429, -0.087], [0.432, 10.55, 0.058], [-0.091, 0.06, 11.03]], "positions_angstrom": {"Al1": [8.18, 1.33, 3.96], "Al2": [1.84, 8.14, 5.42], "Al3": [6.03, 7.65, 1.26], "Al4": [7.5, 6.1, 3.25], "Al5": [4.05, 1.26, 1.24], "Al6": [1.04, 1.0, 4.58], "Al7": [5.02, 3.07, 10.17], "Al8": [5.67, 1.06, 7.17], "Al9": [3.54, 5.79, 11.49], "Al10": [9.41, 4.62, 0.32], "Al11": [4.93, 4.91, 3.36], "Al12": [7.87, 7.43, 9.69], "Al13": [9.04, 1.75, 6.68], "Al14": [6.92, 3.25, 7.72], "Al15": [5.75, 8.58, 8.24], "Al16": [3.57, 0.97, 8.9], "Al17": [1.52, 2.68, 6.97], "Al18": [4.56, 9.72, 5.93], "Al19": [3.55, 9.8, 3.42], "Al20": [8.38, 9.15, 2.15], "Al21": [6.75, 5.09, 10.49], "Al22": [5.56, 7.41, 4.66], "Al23": [1.27, 4.99, 5.55], "Al24": [7.17, 3.0, 2.05], "Al25": [10.53, 2.21, 2.16], "Al26": [9.54, 9.46, 4.95], "Al27": [5.02, 1.67, 4.08], "Hf28": [1.59, 10.29, 7.63], "Hf29": [3.28, 8.94, -0.15], "Hf30": [6.68, 10.73, 10.71], "Hf31": [8.6, 4.65, 5.59], "Hf32": [10.26, 10.85, 10.45], "Hf33": [10.01, 4.77, 8.39], "Hf34": [0.98, 8.99, 2.26], "Hf35": [10.34, 6.63, 2.71], "Hf36": [1.98, 3.88, 2.41], "Hf37": [4.54, 4.37, 6.23], "Hf38": [2.85, 7.07, 8.22], "Hf39": [10.35, 7.93, 7.48], "Hf40": [1.39, 2.87, 10.62], "Hf41": [0.49, 6.99, 10.68], "O42": [7.77, 4.12, 0.75], "O43": [2.21, -0.12, 9.38], "O44": [5.91, 6.91, 2.87], "O45": [2.28, 8.47, 3.8], "O46": [3.92, 5.57, 7.66], "O47": [8.78, 2.19, 2.43], "O48": [4.36, 7.45, 0.81], "O49": [1.09, 3.23, 8.57], "O50": [11.25, 6.41, 8.71], "O51": [6.91, 9.18, 9.52], "O52": [6.84, 9.27, 1.28], "O53": [7.34, 1.5, 7.35], "O54": [7.25, 6.62, 4.98], "O55": [9.96, 6.26, 0.68], "O56": [0.4, 1.39, 6.24], "O57": [4.9, 4.82, 10.82], "O58": [1.22, 8.4, 8.51], "O59": [2.63, 2.28, 1.32], "O60": [0.47, 9.01, 6.15], "O61": [5.11, 2.75, 7.21], "O62": [5.61, 2.14, 0.77], "O63": [2.95, 10.68, 4.95], "O64": [8.56, 2.8, 5.08], "O65": [6.7, 4.52, 6.45], "O66": [4.15, 0.7, 2.89], "O67": [4.6, 5.9, 4.83], "O68": [1.1, 2.42, 3.57], "O69": [1.18, 7.02, 1.69], "O70": [2.02, 4.62, 0.33], "O71": [8.42, 10.05, 3.61], "O72": [3.07, 8.68, 6.64], "O73": [6.48, 3.74, 9.33], "O74": [4.26, 8.16, 9.1], "O75": [5.04, 10.22, 7.71], "O76": [9.79, 9.53, 1.17], "O77": [8.03, 0.95, 10.65], "O78": [5.19, 0.65, 5.5], "O79": [3.66, 5.06, 2.17], "O80": [6.91, 6.78, 0.01], "O81": [4.58, 10.53, 11.15], "O82": [8.78, 3.42, 7.53], "O83": [1.17, 5.21, 3.82], "O84": [10.11, 3.74, 10.13], "O85": [3.32, 2.5, 9.88], "O86": [9.06, 6.25, 7.04], "O87": [5.36, 1.34, 9.22], "O88": [10.69, 4.52, 6.23], "O89": [0.11, 0.19, 3.27], "O90": [10.96, 1.52, 0.46], "O91": [6.58, 1.87, 3.36], "O92": [1.4, 6.61, 6.29], "O93": [8.47, 5.59, 9.7], "O94": [8.94, 0.54, 5.42], "O95": [8.76, 8.59, 6.32], "O96": [2.52, 6.86, 10.29], "O97": [2.85, 9.69, 1.76], "O98": [2.57, 1.3, 7.43], "O99": [10.47, 8.35, 3.78], "O100": [6.9, 7.16, 8.23], "O101": [4.43, 3.36, 4.22], "O102": [6.62, 4.52, 2.99], "O103": [9.51, 8.24, 9.44], "O104": [2.5, 3.84, 6.05], "O105": [8.4, 7.4, 2.43], "O106": [5.84, 8.25, 6.37], "O107": [10.1, 0.73, 8.36], "O108": [1.08, 8.97, 11.05], "O109": [10.76, 3.94, 1.51], "O110": [9.09, 5.32, 3.73], "O111": [4.79, 8.92, 4.29], "Co112": [7.53, 7.32, 6.59]}}, "gap_in_hse06_ev": 5.98, "gap_in_r2scan_ev": 4.72, "levels": [{"charges": "+1/0", "above_valence_edge_in_hse06_ev": 1.06, "below_conduction_edge_in_hse06_ev": 4.92, "above_valence_edge_in_r2scan_ev": 0.7, "notes_on_hse06": ["Here the spin changes on the atoms beside the Co, and hardly on the Co itself."]}, {"charges": "0/−1", "above_valence_edge_in_hse06_ev": 2.41, "below_conduction_edge_in_hse06_ev": 3.57, "above_valence_edge_in_r2scan_ev": 2.09}, {"charges": "−1/−2", "above_valence_edge_in_hse06_ev": 5.34, "below_conduction_edge_in_hse06_ev": 0.64, "above_valence_edge_in_r2scan_ev": 4.01}], "vertical_levels": [{"from_charge": "+1", "to_charge": "0", "above_valence_edge_in_hse06_ev": 2.7, "below_conduction_edge_in_hse06_ev": 3.28}, {"from_charge": "0", "to_charge": "−1", "above_valence_edge_in_hse06_ev": 4.82, "below_conduction_edge_in_hse06_ev": 1.16}, {"from_charge": "−1", "to_charge": "0", "above_valence_edge_in_hse06_ev": 1.2, "below_conduction_edge_in_hse06_ev": 4.78}, {"from_charge": "−1", "to_charge": "−2", "above_valence_edge_in_hse06_ev": 6.67, "below_conduction_edge_in_hse06_ev": -0.69, "notes_on_hse06": ["Here it lies within the conduction band."]}, {"from_charge": "−2", "to_charge": "−1", "above_valence_edge_in_hse06_ev": 3.52, "below_conduction_edge_in_hse06_ev": 2.46}], "u_by_charge_in_hse06_ev": {"−1": 2.93}, "gained_by_the_glass_itself_in_hse06_ev": 0.18, "gained_by_the_glass_itself_in_r2scan_ev": 0.11, "states_in_hse06": [{"charge": "+1", "unpaired_electrons": 1, "carriers": "on or beside the defect", "lowest_of_the_charges_tried_at_fermi_levels": "below 1.06 eV", "formation_energy_in_r2scan_ev": 4.45, "correction_included_in_hse06_ev": 0.18, "bonds_of_the_added_Co": "O at 1.80, O at 1.84, O at 1.85, O at 1.89, O at 1.91, O at 2.00 Å", "atoms_with_most_spin": [{"atom": "O100", "spin": 0.62, "from_the_added_atom_angstrom": 1.8, "bonds": "Co at 1.80, Al at 2.14, Hf at 2.16 Å"}, {"atom": "O95", "spin": 0.21, "from_the_added_atom_angstrom": 3.3, "bonds": "Al at 1.75, Hf at 1.90 Å"}, {"atom": "Co112", "spin": 0.12}], "other_minima": [{"uncorrected_energy_over_this_in_hse06_ev": 0.13, "unpaired_electrons": 3}, {"uncorrected_energy_over_this_in_hse06_ev": 0.49, "unpaired_electrons": 5}], "unpaired_electrons_tried_in_either_method": [1, 3, 5], "starts": {"HSE06": 3, "r²SCAN": 20}, "largest_force_ev_per_angstrom": 0.02, "relaxed_positions_of_atoms_that_moved_over_0.15_angstrom": {"Al1": [8.09, 1.52, 4.06], "Al3": [6.01, 7.71, 1.44], "Al4": [7.5, 6.3, 3.4], "Al5": [3.93, 1.02, 1.18], "Al6": [1.05, 0.8, 4.65], "Al8": [5.51, 1.16, 7.18], "Al10": [9.56, 4.42, 0.6], "Al12": [7.65, 7.61, 10.12], "Al13": [8.92, 1.54, 7.09], "Al15": [5.63, 8.51, 8.16], "Al16": [3.47, 0.86, 9.22], "Al17": [2.1, 2.5, 7.01], "Al18": [4.35, 10.12, 5.92], "Al19": [3.77, 9.63, 3.42], "Al20": [8.42, 9.3, 2.24], "Al22": [5.56, 7.29, 4.97], "Al23": [1.43, 4.99, 5.51], "Al24": [7.4, 3.29, 2.3], "Al25": [10.65, 2.14, 2.25], "Al26": [9.86, 9.79, 4.85], "Al27": [4.97, 1.69, 3.84], "Hf33": [10.35, 4.6, 8.16], "Hf36": [2.2, 3.73, 2.55], "Hf37": [4.59, 4.77, 6.68], "Hf38": [2.61, 7.17, 8.12], "Hf39": [9.8, 7.88, 7.79], "Hf41": [0.46, 6.78, 10.8], "O43": [1.89, -0.02, 9.46], "O44": [5.94, 7.17, 3.11], "O45": [2.53, 8.36, 3.71], "O46": [3.57, 5.47, 8.13], "O47": [8.93, 2.39, 2.63], "O49": [1.26, 3.02, 8.49], "O51": [6.57, 8.93, 9.66], "O53": [7.22, 1.5, 7.45], "O54": [7.28, 6.57, 5.22], "O55": [9.88, 6.12, 0.82], "O56": [0.83, 1.47, 6.32], "O58": [0.9, 8.42, 8.26], "O60": [0.86, 9.63, 5.64], "O61": [5.15, 2.97, 7.28], "O62": [5.44, 1.86, 0.56], "O63": [3.12, 10.73, 4.73], "O64": [7.93, 3.06, 5.01], "O65": [6.75, 4.77, 6.85], "O66": [4.4, 0.42, 2.74], "O67": [4.62, 5.71, 4.87], "O71": [8.55, 10.27, 3.67], "O72": [2.97, 8.86, 6.68], "O73": [6.53, 3.61, 9.5], "O74": [4.04, 8.36, 9.0], "O75": [5.49, 9.96, 7.26], "O76": [9.85, 9.66, 1.26], "O77": [8.01, 0.74, 10.43], "O78": [5.02, 1.05, 5.44], "O79": [3.62, 5.25, 2.16], "O80": [7.03, 6.66, 0.44], "O81": [4.43, 10.49, 10.88], "O84": [10.12, 4.08, 10.07], "O86": [9.0, 6.03, 7.33], "O87": [5.24, 1.16, 9.05], "O88": [10.69, 4.69, 6.08], "O91": [6.56, 1.99, 3.17], "O92": [1.73, 6.63, 6.15], "O93": [7.12, 6.24, 9.11], "O94": [9.07, 0.9, 5.47], "O95": [9.41, 8.65, 6.1], "O98": [3.02, 1.02, 7.45], "O99": [10.72, 8.44, 3.78], "O100": [7.67, 8.21, 7.62], "O101": [4.08, 3.22, 3.55], "O102": [6.58, 4.73, 2.97], "O103": [9.35, 8.11, 9.86], "O104": [2.71, 3.88, 6.1], "O105": [8.5, 7.59, 2.67], "O106": [5.45, 7.14, 6.92], "O107": [9.96, 0.69, 8.29], "O108": [1.03, 8.82, 11.04], "O109": [10.95, 3.79, 1.5], "O111": [4.9, 8.9, 4.7], "Co112": [7.21, 6.51, 7.22]}}, {"charge": "0", "unpaired_electrons": 0, "carriers": "on or beside the defect", "lowest_of_the_charges_tried_at_fermi_levels": "above 1.06 eV and below 2.41 eV", "formation_energy_in_r2scan_ev": 5.14, "bonds_of_the_added_Co": "O at 1.85, O at 1.85, O at 1.86, O at 1.88, O at 1.90, O at 2.07 Å", "other_minima": [{"uncorrected_energy_over_this_in_hse06_ev": 0.03, "unpaired_electrons": 4}, {"uncorrected_energy_over_this_in_hse06_ev": 0.07, "unpaired_electrons": 2}], "unpaired_electrons_tried_in_either_method": [0, 2, 4], "starts": {"HSE06": 3, "r²SCAN": 21}, "largest_force_ev_per_angstrom": 0.014, "relaxed_positions_of_atoms_that_moved_over_0.15_angstrom": {"Al1": [8.12, 1.51, 4.06], "Al2": [1.85, 8.21, 5.26], "Al4": [7.5, 6.32, 3.38], "Al5": [3.87, 0.98, 1.2], "Al6": [1.07, 0.81, 4.64], "Al8": [5.48, 1.18, 7.19], "Al10": [9.57, 4.44, 0.58], "Al12": [7.59, 7.64, 9.89], "Al13": [8.9, 1.56, 7.08], "Al16": [3.46, 0.86, 9.21], "Al17": [2.1, 2.5, 7.0], "Al18": [4.35, 10.12, 5.92], "Al19": [3.8, 9.62, 3.42], "Al20": [8.43, 9.31, 2.23], "Al21": [6.62, 5.11, 10.56], "Al22": [5.57, 7.29, 4.96], "Al23": [1.43, 4.99, 5.48], "Al24": [7.43, 3.3, 2.33], "Al25": [10.66, 2.15, 2.22], "Al26": [9.89, 9.77, 4.84], "Al27": [4.98, 1.7, 3.83], "Hf29": [3.22, 8.81, -0.25], "Hf33": [10.34, 4.62, 8.15], "Hf36": [2.22, 3.73, 2.52], "Hf37": [4.57, 4.78, 6.68], "Hf38": [2.59, 7.18, 8.08], "Hf39": [9.69, 7.9, 7.75], "Hf41": [0.41, 6.85, 10.76], "O43": [1.89, -0.02, 9.42], "O44": [5.94, 7.17, 3.06], "O45": [2.56, 8.36, 3.69], "O46": [3.52, 5.47, 8.12], "O47": [8.94, 2.37, 2.62], "O49": [1.26, 3.03, 8.47], "O51": [6.4, 8.96, 9.81], "O53": [7.2, 1.53, 7.43], "O54": [7.27, 6.57, 5.2], "O55": [9.9, 6.13, 0.79], "O56": [0.84, 1.48, 6.3], "O58": [0.87, 8.42, 8.23], "O59": [2.55, 2.1, 1.28], "O60": [0.88, 9.67, 5.6], "O61": [5.11, 2.98, 7.31], "O62": [5.38, 1.85, 0.58], "O63": [3.14, 10.73, 4.71], "O64": [8.0, 3.07, 4.97], "O65": [6.73, 4.72, 6.79], "O66": [4.42, 0.42, 2.75], "O67": [4.62, 5.71, 4.85], "O71": [8.59, 10.27, 3.66], "O72": [2.96, 8.87, 6.66], "O73": [6.52, 3.56, 9.53], "O74": [4.03, 8.36, 8.96], "O75": [5.5, 9.96, 7.25], "O76": [9.86, 9.66, 1.26], "O77": [7.99, 0.73, 10.43], "O78": [5.02, 1.07, 5.44], "O79": [3.62, 5.28, 2.16], "O80": [7.06, 6.7, 0.36], "O81": [4.39, 10.5, 10.87], "O84": [10.12, 4.07, 10.06], "O86": [8.96, 6.02, 7.33], "O87": [5.23, 1.16, 9.06], "O88": [10.68, 4.72, 6.07], "O91": [6.58, 1.99, 3.18], "O92": [1.76, 6.63, 6.11], "O93": [7.07, 6.12, 9.1], "O94": [9.05, 0.88, 5.48], "O95": [9.48, 8.6, 6.04], "O97": [2.99, 9.7, 1.7], "O98": [3.03, 1.02, 7.43], "O99": [10.77, 8.44, 3.76], "O100": [7.59, 8.13, 7.92], "O101": [4.09, 3.23, 3.52], "O102": [6.58, 4.73, 2.98], "O103": [9.35, 8.19, 9.88], "O104": [2.7, 3.88, 6.07], "O105": [8.52, 7.6, 2.66], "O106": [5.42, 7.11, 6.92], "O107": [9.94, 0.7, 8.28], "O109": [10.94, 3.79, 1.48], "O111": [4.92, 8.9, 4.71], "Co112": [7.16, 6.45, 7.26]}}, {"charge": "−1", "unpaired_electrons": 3, "carriers": "on or beside the defect", "lowest_of_the_charges_tried_at_fermi_levels": "above 2.41 eV and below 5.34 eV", "formation_energy_in_r2scan_ev": 7.24, "correction_included_in_hse06_ev": 0.06, "bonds_of_the_added_Co": "O at 1.88, O at 1.89, O at 1.94, O at 2.00 Å", "atoms_with_most_spin": [{"atom": "Co112", "spin": 2.69}], "unpaired_electrons_tried_in_either_method": [1, 3], "starts": {"HSE06": 1, "r²SCAN": 21}, "largest_force_ev_per_angstrom": 0.031, "relaxed_positions_of_atoms_that_moved_over_0.15_angstrom": {"Al1": [8.13, 1.46, 4.06], "Al4": [7.39, 6.27, 3.29], "Al6": [1.19, 1.03, 4.51], "Al7": [4.93, 3.25, 10.23], "Al8": [5.51, 1.1, 7.12], "Al9": [3.57, 5.91, 11.4], "Al11": [4.85, 4.76, 3.12], "Al13": [8.91, 1.52, 7.09], "Al15": [5.85, 8.73, 8.43], "Al16": [3.5, 0.91, 9.22], "Al17": [2.04, 2.51, 7.02], "Al18": [4.4, 10.02, 5.79], "Al19": [3.69, 9.63, 3.32], "Al20": [8.34, 9.29, 2.25], "Al22": [5.25, 7.15, 4.75], "Al24": [7.45, 3.21, 2.28], "Al26": [9.63, 9.63, 5.04], "Al27": [4.95, 1.66, 3.77], "Hf29": [3.15, 8.91, -0.23], "Hf33": [10.14, 4.69, 8.24], "Hf36": [2.13, 3.86, 2.38], "Hf37": [4.63, 4.78, 6.6], "Hf38": [3.11, 7.18, 7.96], "O43": [1.89, 0.12, 9.5], "O44": [5.81, 7.01, 2.84], "O46": [3.67, 5.33, 8.23], "O47": [8.93, 2.28, 2.62], "O48": [4.44, 7.58, 0.66], "O49": [1.17, 3.04, 8.44], "O51": [7.01, 9.16, 9.7], "O53": [7.21, 1.48, 7.41], "O54": [7.0, 6.65, 4.98], "O56": [0.88, 1.35, 6.23], "O58": [1.37, 8.35, 8.45], "O59": [2.54, 2.17, 1.21], "O61": [5.13, 2.9, 7.21], "O62": [5.43, 2.03, 0.52], "O63": [3.13, 10.75, 4.64], "O64": [8.02, 3.02, 4.94], "O65": [6.74, 4.75, 6.75], "O66": [4.34, 0.43, 2.65], "O67": [4.53, 5.49, 4.66], "O71": [8.47, 10.19, 3.74], "O72": [2.97, 9.0, 6.54], "O74": [4.2, 8.57, 9.02], "O75": [5.66, 9.8, 7.07], "O76": [9.76, 9.68, 1.26], "O78": [5.0, 0.99, 5.37], "O79": [3.58, 5.31, 2.06], "O81": [4.42, 10.58, 10.93], "O86": [9.21, 6.25, 7.11], "O87": [5.25, 0.92, 8.96], "O91": [6.57, 1.91, 3.15], "O94": [9.08, 0.82, 5.49], "O95": [8.88, 8.7, 6.36], "O98": [3.01, 1.03, 7.46], "O100": [6.74, 7.22, 8.33], "O101": [4.06, 3.15, 3.31], "O104": [2.66, 3.87, 6.07], "O105": [8.38, 7.54, 2.51], "O106": [4.61, 6.99, 6.54], "O107": [9.98, 0.65, 8.29], "O109": [10.86, 3.88, 1.4], "O110": [8.99, 5.45, 3.76], "O111": [4.85, 8.86, 4.48]}}, {"charge": "−2", "unpaired_electrons": 2, "carriers": "on or beside the defect", "lowest_of_the_charges_tried_at_fermi_levels": "above 5.34 eV", "formation_energy_in_r2scan_ev": 11.24, "correction_included_in_hse06_ev": 0.39, "bonds_of_the_added_Co": "O at 2.01, O at 2.05, O at 2.06, O at 2.28, O at 2.32, Al at 2.43 Å", "atoms_with_most_spin": [{"atom": "Co112", "spin": 1.98}], "other_minima": [{"uncorrected_energy_over_this_in_hse06_ev": 0.48, "unpaired_electrons": 4, "carriers": "some trapped elsewhere in the film"}], "unpaired_electrons_tried_in_either_method": [0, 2, 4], "starts": {"HSE06": 2, "r²SCAN": 19}, "largest_force_ev_per_angstrom": 0.025, "relaxed_positions_of_atoms_that_moved_over_0.15_angstrom": {"Al1": [8.13, 1.52, 4.08], "Al2": [1.6, 8.15, 5.29], "Al4": [7.45, 6.29, 3.31], "Al6": [1.19, 1.05, 4.53], "Al7": [4.98, 3.2, 10.25], "Al8": [5.52, 1.06, 7.14], "Al11": [4.87, 4.83, 3.22], "Al13": [8.92, 1.55, 7.09], "Al15": [5.71, 8.36, 8.23], "Al16": [3.49, 0.92, 9.21], "Al17": [2.02, 2.51, 7.02], "Al18": [4.36, 10.02, 5.86], "Al19": [3.72, 9.65, 3.37], "Al20": [8.36, 9.32, 2.25], "Al21": [6.77, 5.2, 10.37], "Al22": [5.43, 7.23, 4.88], "Al24": [7.42, 3.25, 2.24], "Al26": [9.52, 9.62, 5.12], "Al27": [4.96, 1.68, 3.82], "Hf31": [8.52, 4.79, 5.61], "Hf33": [10.16, 4.7, 8.26], "Hf36": [2.17, 3.85, 2.4], "Hf37": [4.64, 4.79, 6.65], "Hf38": [2.94, 7.19, 7.98], "Hf39": [10.14, 7.98, 7.6], "O43": [1.88, 0.11, 9.52], "O44": [5.88, 7.1, 2.93], "O46": [3.56, 5.36, 8.17], "O47": [8.92, 2.33, 2.62], "O48": [4.46, 7.55, 0.67], "O49": [1.19, 3.06, 8.47], "O53": [7.22, 1.47, 7.42], "O56": [0.85, 1.34, 6.24], "O61": [5.15, 2.91, 7.16], "O62": [5.48, 1.97, 0.52], "O63": [3.14, 10.78, 4.67], "O64": [8.04, 3.07, 4.99], "O65": [6.74, 4.77, 6.79], "O66": [4.38, 0.44, 2.69], "O67": [4.57, 5.61, 4.77], "O71": [8.47, 10.22, 3.74], "O72": [2.87, 8.97, 6.53], "O74": [4.09, 8.53, 9.0], "O75": [5.55, 9.8, 7.17], "O76": [9.79, 9.7, 1.3], "O77": [8.0, 0.88, 10.51], "O78": [5.02, 0.97, 5.4], "O79": [3.63, 5.33, 2.11], "O80": [7.11, 6.76, 0.28], "O81": [4.44, 10.55, 10.91], "O86": [9.22, 6.23, 7.13], "O87": [5.24, 1.04, 8.96], "O91": [6.58, 1.97, 3.19], "O92": [1.62, 6.59, 6.21], "O94": [9.05, 0.83, 5.5], "O98": [2.98, 1.03, 7.46], "O99": [10.64, 8.41, 3.96], "O100": [6.44, 6.74, 8.84], "O101": [4.09, 3.2, 3.42], "O102": [6.59, 4.68, 2.93], "O104": [2.68, 3.84, 6.06], "O105": [8.48, 7.6, 2.61], "O106": [4.9, 7.14, 6.75], "O107": [9.97, 0.67, 8.31], "O109": [10.91, 3.87, 1.39], "O111": [4.86, 8.87, 4.55], "Co112": [7.31, 6.97, 7.05]}}]}